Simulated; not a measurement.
{"formula": "Ba2Ag3In5", "space_group": "P-4m2", "property": "optical response and colour of a metal", "method": {"name": "r²SCAN", "program": "dft", "known_error": "In our tests on 21 metals, its reflectance near 633 nm missed the measured one by 4 percentage points in the median, but by 19 to 28 in copper, TiN and AuAl₂, and in an earlier test by 38 in VN."}, "notes": ["The spectrum is that of independent particles, without local fields or spin–orbit coupling. The free electrons' damping isn't calculated, but taken as 0.1 eV. The transitions between bands are smeared by 0.1 eV, and their lifetimes, which would smooth peaks and dips, are left out.", "A reflectance is a flat surface's at normal incidence, and the colour is that of its mirror reflection in daylight. They and ε are means over polarisations. The film is free-standing and has that mean ε, and the sunlight is AM1.5G. The sphere is far smaller than the wavelength, and a value for a range is a mean over photon energy. The dip is the lowest clear local minimum from 390 to 750 nm, and its place is only rough.", "r²SCAN puts the filled d bands of Ag too high, so any transitions from them begin too low, in a true metal by some tenths of an eV.", "The lowest plasmon is taken as the first energy at which ε₁ rises through zero with an ε₂ under 2, or under 5 if that zero is sharp. The strongest peak of energy loss can lie far higher. Over 8 eV ε₁ often grazes zero, so the plasmon can be many eV wide, and another zero could have counted. Its energy hasn't been tested against measurement."], "structure": {"cell": {"a": 4.885, "c": 11.698}, "sites": [["Ba", "2g", 0, 0.5, 0.2415], ["Ag", "1a", 0, 0, 0], ["Ag", "2g", 0, 0.5, 0.8827], ["In", "1b", 0.5, 0.5, 0], ["In", "1c", 0.5, 0.5, 0.5], ["In", "1d", 0, 0, 0.5], ["In", "2g", 0, 0.5, 0.6482]], "relaxed_in": "r²SCAN", "starting_structure": "a calculated one from the Alexandria database"}, "values": {"unscreened_plasma_energy_of_free_electrons_eV": 4.24, "least_unscreened_plasma_energy_over_polarisations_eV": 2.57, "polarisation_of_plasmon_and_onset": "across c", "lowest_plasmon_eV": 9.68, "interband_onset_eV": null, "reflectance_percent": {"450 nm": 58, "550 nm": 62, "633 nm": 57, "650 nm": 58}, "permittivity_at_633_nm": {"ε1": -5.2, "ε2": 17}, "dip_in_reflectance": {"wavelength_nm": 630, "reflectance_percent": 57}, "interband_ε2": {"0.5 eV": 50, "0.75 eV": 35, "1 eV": 31, "1.25 eV": 28, "1.5 eV": 31, "2 eV": 17, "3 eV": 10, "5 eV": 4.0}, "plasmonic_quality_−ε1/ε2_at_633_nm": 0.31, "colour_CIELAB": {"L*": 82, "a*": -2, "b*": 3, "C*": 3}, "sunlight_absorbed_by_an_opaque_piece_percent": 36, "daylight_through_a_10_nm_film_percent": 26, "width_of_hyperbolic_range_eV": 0.0, "absorption_of_a_small_sphere_in_water_um2_per_um3": {"400 to 700 nm": 19, "700 to 1350 nm": 5.2}, "mean_interband_ε2_from_800_to_2500_nm": 33}, "ground_state": {"method": "r²SCAN", "program": "dft", "energy_above_hull_meV_per_atom": 37, "magnetic_order": "none"}, "notes_on_the_results": {"notes": ["The free electrons' plasma energy is 4.24 eV (4.9 across c and 2.6 along c). The plasmon is given for light polarised across c, where the crystal conducts best. That polarisation's ε₁ first rises through zero at 1.21 eV, but with an ε₂ of 23 that is too damped to count as a plasmon. The lowest zero that is sharp, or has little loss, is the plasmon at 9.68 eV.", "For light polarised across c, the ε₂ of the transitions between bands is already over 1 at 0.3 eV, the lowest energy that is looked at, so no onset is given. A clear window, in which it stays under 1 just above the plasmon, is looked for only where the plasmon lies under 5 eV.", "At 633 nm, by axis, ε is −9.2 + 18i across c and 2.7 + 14i along c. Depending on the polarisation, it reflects 64% across c and 45% along c, a contrast of 19 points.", "The absorption of a small sphere of it in water has no strong, clear peak between 0.5 and 5 eV, but rises to 131 μm² per μm³ by 5 eV. The sphere's plasmon needs ε₁ near −3.5 and a small ε₂.", "From 0.32 eV to 0.90 eV, ε₁ is negative for one polarisation and positive for another, and that is the widest of several such stretches. But to count as hyperbolic it has to be larger in size than ε₂ in both, and no such range is 0.05 eV wide. Within that stretch it comes nearest at 0.64 eV, where ε is −57 + 37i across c and 19 + 57i along c.", "The remaining notes are on the crystal's structure and ground state.", "Another structure of this formula, one from Alexandria in space group Ibam, lies 18 meV per atom below the crystal."]}, "run_times": {"this_property": ["r²SCAN single point with independent-particle optics (10 atoms, 256 k-points, 128-point k-mesh for the optics, 160 bands, k·p interpolation between the k-points): 2.8 min on 4 vCPUs (Intel Xeon)."]}}